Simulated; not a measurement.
{"step": "W(C2H5)F4* → W(C2H5)F3* + F*", "face": "W(110)", "about": "Part of a network of reactions for the thermal atomic layer deposition of W on itself. The slab was cut from the crystal at rev-vdW-DF2's lattice (a = 3.172 Å), and is 6.7 Å thick, with its lowest 50% of atoms held. In rev-vdW-DF2's tests of this slab with Cl, CO and an adatom, a finer k-mesh than the energies' moved an energy of adsorption by up to 0.04 eV (2.1%), a wider cell (where the site was the same) by 0.010 eV (0.5%), and more held layers by 0.02 eV (0.8%), where the percentages are of those energies' mean size.", "method": "Plane-wave PAW DFT in our DFT code. rev-vdW-DF2 made the structures and vibrations, from starts that learned potentials proposed, and r²SCAN+rVV10, optB88-vdW and RPBE are single points on those structures. optB88-vdW is close kin to rev-vdW-DF2, so their agreement shows little, and RPBE has no dispersion, so it binds large fragments too weakly. A star marks what is adsorbed. Each fragment is alone in its cell on a clean face, where a film that grows is crowded and rough. Energies are electronic, with no zero-point energy unless they say so. The slab is W64, with its lowest 32 atoms held, in a cell of 1.14 nm² by 25 Å, with a dipole correction. Its k-mesh is 3×3 for structures and 3×3 for energies, which are extrapolated from a Gaussian smearing of 0.2 eV. Each energy had a search for lower electronic states. rev-vdW-DF2's also tested for a magnet, and the other methods have spin only where it found one. Wavenumbers are with the slab held still, so by the reduced mass the stretch of a bond to one of its atoms is too low, by up to about half where that atom is much the lighter. Reactants and products are each at their lowest found, and apart, from runs that aren't among those timed here. Atoms count as bonded within 1.22 times the sum of their covalent radii plus 0.1 Å, and hollows of different stacking aren't told apart.", "search": "The learned potential PET-MAD began 18 scans and 40 guesses with the bonds half made, and refined the lowest, which it also tried at 24 other places. Another learned potential climbed from 32 copies of the lowest tops. DFT tried 3 of the lowest paths, and a lower one may exist. Moves between sites and conformers are taken to be faster than the step. One calculator jumped between all these structures, which is the likely cause of any warning on its trajectory's energy.", "known_errors": ["Against 15 barriers of small molecules on Ru, Rh, Ir and NiAl, derived from measurements (three are those of functionals that match molecular beams, one of them RPBE), the mean absolute error was 0.41 eV (46% of the mean size) in rev-vdW-DF2, 0.50 (55%) in r²SCAN+rVV10, 0.35 (39%) in optB88-vdW and 0.16 (18%) in RPBE. On average rev-vdW-DF2 put the 7 from the gas 0.56 eV (77%) too low, the 5 splittings on the surface 0.29 eV (31%) too low and the 3 recombinations 0.28 eV (22%) too high. In rev-vdW-DF2, 29 differences between them of over 0.2 eV (0.87 on average) were 58% off, and 86% had the right sign. So rev-vdW-DF2 missed our pass mark (0.2 eV and 25%, with differences under 50% off and 85% right in sign). RPBE met it. Trends between faces are barely tested. No measured case had a halogen, a precursor or a large ligand, or was on Mo or a silicide.", "In all 26 whole reactions that were checked against tabulated enthalpies (of metal halides, carbonyls and RuO₄), all four methods put the way from the gaseous precursor to the film too far uphill, by a mean 1.6 to 1.9 eV a molecule (47% to 57% of the mean size). Their spread doesn't show this error, and how it's shared among the steps is unknown.", "A random 162 steps were searched again on PET-MAD alone, about three times as hard and from another seed. In rev-vdW-DF2 its top was over 0.1 eV lower (about 14% of a typical barrier) in 24, and that much higher in 11. Only 10 of the lower ones were converged saddles that lead to the products, and those were at most 0.5 eV lower.", "As a test of the program alone, VASP made r²SCAN+rVV10 single points on the same structures for 1099 steps of smaller fragments without spin. Its barriers differed from our DFT code's by a mean 0.004 eV (0.6% of their mean size), and by at most 0.03."], "outcome": "On the lowest proposed path DFT found no saddle, and its start relaxed straight to the products. The top is no stationary point: DFT relaxed it with its reacting coordinates held where PET-MAD's path was highest, and with springs on any other bond within the adsorbate that was about to part.", "top_above_the_reactants_eV": {"rev-vdW-DF2": 0.04, "r²SCAN+rVV10": 0.02, "optB88-vdW": 0.05, "RPBE": 0.11, "range": "0.09 eV, of values near zero (0.03 eV without RPBE)"}, "reaction_energy_eV": {"rev-vdW-DF2": -0.48, "r²SCAN+rVV10": -0.5, "optB88-vdW": -0.49, "RPBE": -0.52, "range": "0.04 eV, 8% of their mean size (0.02 eV without RPBE)", "signs": "agree"}, "rates": {"about": "By transition-state theory, at kT/h over the highest in free energy of the top and the two sides, with no tunnelling, diffusion or count of equivalent paths. Where two fragments meet, a constant is per site, and is to be multiplied by both coverages. The adsorbate's atoms vibrate harmonically on a rigid slab, with imaginary modes and those under 50 cm⁻¹ raised to that, which understates the entropy of what is loosely bound.", "°C": [200, 300, 400], "forward": {"rev-vdW-DF2_zero_point_change_to_the_top_eV": -0.03, "rev-vdW-DF2_prefactor_over_the_top_at_300_°C_per_s": "6.1e+12", "log10_rate_constant_per_s": {"rev-vdW-DF2": [12.7, 12.7, 12.8], "r²SCAN+rVV10": [12.8, 12.8, 12.9], "optB88-vdW": [12.6, 12.6, 12.7], "RPBE": [12.0, 12.1, 12.2], "range": [0.8, 0.7, 0.7], "range_without_RPBE": [0.2, 0.2, 0.2]}}, "backward": {"rev-vdW-DF2_zero_point_change_to_the_top_eV": -0.02, "rev-vdW-DF2_prefactor_over_the_top_at_300_°C_per_s": "2.3e+12", "log10_rate_constant_per_s": {"rev-vdW-DF2": [7.1, 8.0, 8.6], "r²SCAN+rVV10": [6.9, 7.9, 8.5], "optB88-vdW": [6.8, 7.8, 8.5], "RPBE": [5.8, 7.0, 7.8], "range": [1.3, 1.0, 0.8], "range_without_RPBE": [0.3, 0.2, 0.1]}}}, "in_rev-vdW-DF2": {"apart": {"W(C2H5)F4*": "W to 4 W; C to 1 W; H to 1 W; F to 1 W (×3)", "W(C2H5)F3*": "W to 4 W; C to 1 W; H to 1 W; F to 1 W (×2)", "F*": "F to 2 W"}, "along_the_path": {"top": {"eV_against_the_top_on_the_structures_mesh": 0.0, "parting_W1–F10_Å": 2.83, "bonded": "W to 4 W; C to 1 W; H to 1 W; F to 2 W; F to 1 W (×2)"}, "after": {"eV_against_the_top_on_the_structures_mesh": -0.36, "parting_W1–F10_Å": 3.99, "bonded": "W to 4 W; C to 1 W; H to 1 W; F to 2 W; F to 1 W (×2)"}}, "at_the_top": {"bonds_to_the_slab_Å": {"W1–W(s)": [2.57, 2.79, 2.92, 3.04], "C2–W(s)": [2.43], "H4–W(s)": [1.98], "F10–W(s)": [2.1, 2.28], "F11–W(s)": [2.25], "F12–W(s)": [2.17]}, "own_bonds_Å": {"W1–C2": 2.13, "C2–H4": 1.18, "C2–C5": 1.53, "W1–F9": 1.9, "W1–F11": 2.01, "W1–F12": 2.05}, "bader_charge_e": -1.52, "bader_charges_e": {"W1": 1.57, "C2": -0.45, "C5": 0.03, "F9": -0.62, "F10": -0.71, "F11": -0.69, "F12": -0.69}, "work_function_eV": {"clean": 5.02, "with_it": 5.02}, "d_band_centre_of_the_bonded_atoms_when_clean_eV": 0.0, "largest_move_of_a_slab_atom_Å": 0.16, "wavenumbers_cm-1": "46 67 82 89 106 119 130 148 197 199 206 223 254 267 294 332 395 446 457 483 600 622 906 974 986 1117 1207 1347 1402 1422 1449 2029 2876 2884 2963 3002", "structure_Å": "W1 0.00 0.00 2.12; C2 -1.25 -1.69 2.48; H3 -2.01 -1.16 3.09; H4 -1.98 -2.21 1.71; C5 -0.63 -2.85 3.28; H6 -0.08 -2.49 4.16; H7 0.09 -3.41 2.66; H8 -1.41 -3.54 3.62; F9 0.77 0.84 3.65; F10 0.63 2.71 1.65; F11 -1.64 1.15 2.33; F12 1.56 -1.31 2.32; W(s) 1.63 -1.41 0.15; W(s) 0.80 1.17 -0.02; W(s) -1.13 -1.51 0.07; W(s) -1.99 1.11 0.11; W(s) -0.21 3.76 0.04"}}, "notes": ["Another path has a saddle in rev-vdW-DF2, at +0.33 eV from this top."], "run_times": ["a search for a fragment's poses with the learned potential PET-MAD (76 atoms): 498 s on 16 vCPUs (Intel Xeon).", "a search for a step's saddles with the learned potential PET-MAD (76 atoms): 531 s on 16 vCPUs (Intel Xeon).", "rev-vdW-DF2 search for a saddle and its ends in our DFT code, with the learned potential PET-MAD choosing the steps, 2 runs (76 atoms): 2,102 to 4,182 s each on 16 vCPUs (AMD EPYC, Intel Xeon).", "rev-vdW-DF2 relaxation of a slab in our DFT code (64 atoms): 78 s on 16 vCPUs (Intel Xeon).", "rev-vdW-DF2 single point on a slab in our DFT code, with a search for lower electronic states, 3 runs (64 to 76 atoms): 122 to 880 s each on 16 vCPUs (AMD EPYC, Intel Xeon).", "r²SCAN+rVV10 single point on a slab in our DFT code, with a search for lower electronic states, 2 runs (64 to 76 atoms): 151 to 289 s each on 16 vCPUs (AMD EPYC).", "optB88-vdW single point on a slab in our DFT code, with a search for lower electronic states, 2 runs (64 to 76 atoms): 45 to 101 s each on 16 vCPUs (AMD EPYC, Intel Xeon).", "RPBE single point on a slab in our DFT code, with a search for lower electronic states, 2 runs (64 to 76 atoms): 29 to 131 s each on 16 vCPUs (AMD EPYC, Intel Xeon).", "searches for saddles and their ends with a learned potential, and not DFT (76 atoms): 34 s on one shared H100.", "rev-vdW-DF2 force constants of an adsorbate by finite differences in our DFT code, 2 runs (76 atoms): 956 to 1,399 s each on 16 vCPUs (AMD EPYC)."]}